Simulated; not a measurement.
{"formula": "MgCrSi2O6", "space_group": "P2_1/c", "property": "altermagnetism and spin splitting", "method": {"name": "r²SCAN+U (U = 1 eV on Cr)", "program": "dft", "known_error": "Its classing of a given order agreed with a second analysis for all 137 antiferromagnets in our tests, so it is as sure as the calculated order and structure."}, "notes": ["The remaining notes are on the crystal's structure and ground state.", "In our tests on oxides, the gap in r²SCAN with a U missed measured ones by 0.5 eV on average, and was about as often too wide as too narrow.", "r²SCAN+U can choose the wrong magnetic order, or give one to a crystal that really has none."], "caution": "The crystal's structure or ground state is in some doubt; see the notes after the results.", "structure": {"cell": {"a": 9.381, "b": 9.25, "c": 5.179, "beta": 101.85}, "sites": [["Mg", "4e", 0.2524, -0.0102, 0.0403], ["Cr", "4e", 0.2537, 0.1499, 0.534], ["Si", "4e", 0.0367, 0.6634, 0.7305], ["Si", "4e", 0.44, 0.6605, 0.1624], ["O", "4e", 0.0985, 0.726, 0.476], ["O", "4e", 0.1095, 0.5084, 0.7734], ["O", "4e", 0.1416, 0.1672, 0.8314], ["O", "4e", 0.3478, 0.5274, 0.238], ["O", "4e", 0.3863, 0.1328, 0.266], ["O", "4e", 0.3973, 0.7002, 0.8402]], "relaxed_in": "r²SCAN+U (U = 1 eV on Cr)", "starting_structure": "a calculated one from the Materials Project"}, "values": {"is_altermagnet": false, "largest_spin_moment_within_a_sphere_μB": 3.14, "best_other_order_less_best_altermagnet_meV_per_magnetic_atom": -1.0}, "ground_state": {"method": "r²SCAN+U", "program": "dft", "energy_above_hull_meV_per_atom": 74, "magnetic_order": "antiferromagnetic"}, "notes_on_the_results": {"notes": ["In the calculated order, spins are opposed in all of the Cr–Cr pairs at 3.18 Å. The real crystal's pattern can be another.", "It isn't an altermagnet, since an inversion takes one spin's atoms to the other's, which makes the two spins' bands the same at every k-point. Of the orders that were searched, the best altermagnet lies 1 meV per Cr higher. That compares the best order of each sort on the structure and k-points of the search's rougher runs, and so leaves out what each gains by relaxing.", "The remaining notes are on the crystal's structure and ground state.", "The crystal's relaxation moved far from the starting structure.", "Another structure of this formula, one from the Materials Project in space group Pbca, lies 36 meV per atom below the crystal.", "The lowest calculated mixture of competing phases rests on the fitted energy of Cr, with which that metal's compounds are usually off by 0.1 eV for each of its atoms, and seldom by over 0.3. Alloys and other metal-rich compounds of Cr are left out in r²SCAN+U, and one of them might lower the mixture."]}}